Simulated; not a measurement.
{"formula": "Ni2P5O15", "space_group": "P2/c", "property": "magnetic ground state among collinear orders", "method": {"name": "r²SCAN+U (U = 2.4 eV on Ni)", "program": "dft", "known_error": "On oxides and halides with a U in our tests, it told rightly whether a magnet has a net moment or is an antiferromagnet in 158 of 184, missed measured ordered moments by 0.3 μB on average, and gave an order to 10 of 11 that really have none. Its competing phases and elements may have used any of our builds. Put on one zero, their energies agreed within 0.13 meV per atom in nine of ten, but about one magnetic run in fifty ended in another state."}, "notes": ["The moments are spins alone, and a site's is that within a sphere whose radius is about 0.4 of its atom's shortest bond.", "A label such as O2 counts that element's sites, in the structure's order."], "caution": "Some of these results are doubtful; see the notes after them.", "structure": {"cell": {"a": 5.211, "b": 7.986, "c": 13.278, "beta": 106.89}, "sites": [["Ni", "4g", 0.0722, 0.2017, 0.4697], ["P", "2e", 0, 0.4263, 0.25], ["P", "4g", 0.357, 0.325, 0.894], ["P", "4g", 0.4888, 0.0148, 0.1404], ["O", "2f", 0.5, 0.0951, 0.25], ["O", "4g", 0.0705, 0.3341, 0.1641], ["O", "4g", 0.1602, 0.3024, 0.9542], ["O", "4g", 0.1953, 0.0127, 0.584], ["O", "4g", 0.2477, 0.4507, 0.7985], ["O", "4g", 0.3572, 0.1216, 0.4113], ["O", "4g", 0.3618, 0.1585, 0.8259], ["O", "4g", 0.3599, 0.3685, 0.5487]], "relaxed_in": "r²SCAN+U (U = 2.4 eV on Ni)", "starting_structure": "a calculated one from the Alexandria database"}, "values": {"magnetic_order": "ferromagnetic", "kind_of_order_is_decided_in_this_method": true, "net_moment_μB_per_formula_unit": 5.0, "magnetisation_T": 0.22, "site_moments_μB": {"Ni": 1.86, "O2": 0.09, "O3": 0.1, "O4": 0.07, "O6": 0.04, "O8": 0.1}, "spin_polarisation_at_fermi_level_percent": -100, "whole_band_gap_of_the_insulating_spin_eV": 6.4, "list_of_orders": [{"order": "parallel spins", "energy_meV_per_magnetic_atom": 0}, {"order": "spins opposed in none of the Ni–Ni pairs at 3.46 Å, all at 4.93 Å and none at 5.66 Å", "energy_meV_per_magnetic_atom": 5.1}, {"order": "spins opposed in all of the Ni–Ni pairs at 3.46 Å, none at 4.93 Å and none at 5.66 Å", "energy_meV_per_magnetic_atom": 7.0}, {"order": "spins opposed in none of the Ni–Ni pairs at 3.46 Å, none at 4.93 Å and all at 5.66 Å", "energy_meV_per_magnetic_atom": 10.7}]}, "ground_state": {"method": "r²SCAN+U", "program": "dft", "energy_above_hull_meV_per_atom": 70}, "notes_on_the_results": {"notes": ["By their coarse meshes of k-points, the list's energies can be several meV off.", "The polarisation is averaged over about 0.1 eV, and is negative since it favours the minority spin.", "This is the lowest state found from 18 collinear starts. The list's distances and energies, per Ni, are from rougher runs with fewer k-points, on the structure relaxed from parallel spins. The list leaves out further states, from +11.6 up.", "The electrons with a U may settle in several states, and this is the lowest that a search found in this cell.", "The ground state's Fermi level lies about 0.1 eV below a gap of about 3.7 eV, with 2 holes between them for every 44 atoms. A functional without exact exchange, or a high symmetry, can spread out a carrier that the real crystal traps. It is a half-metal, with its gap in the majority spin.", "The crystal comes out as a metal with its U, which suits insulators: a U favours moments, and an order of charges or orbitals that would open a gap can be missed."]}}